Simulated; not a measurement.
{"formula": "AlP", "space_group": "F-43m", "property": "surface energy and band edges", "of": {"face": "(3 1 1)", "terminations": ["Al, with P at 0.41 Å beneath it as cut", "P, with Al at 0.41 Å beneath it as cut"]}, "method": {"name": "r²SCAN on a slab", "program": "dft"}, "notes": ["The cut breaks 12.1 Al–P (2.37 Å) bonds per nm², for the two new faces together.", "The slab's two sides differ, so its energy and stress are their means, and any pair of numbers is in the order of the terminations.", "The slab is bare and stoichiometric. A learned potential (PET-OMat) chose its cut.", "The remaining notes are on the crystal's structure and ground state.", "The gap in r²SCAN is typically 20 to 30% too narrow, by our tests."], "caution": "Some of these results are doubtful; see the notes after them.", "structure": {"cell": {"a": 5.479}, "sites": [["Al", "4a", 0, 0, 0], ["P", "4c", 0.25, 0.25, 0.25]], "relaxed_in": "r²SCAN", "starting_structure": "a measured one from the Crystallography Open Database", "slab": {"atoms": 52, "thickness_A": 21.5, "surface_cell": {"a": 6.71, "b": 7.75, "gamma": 73.2}}}, "values": {"mean_surface_energy_J_per_m2": null, "ionisation_energy_eV": null, "electron_affinity_eV": null}, "ground_state": {"method": "r²SCAN", "program": "dft", "energy_above_hull_meV_per_atom": 0, "magnetic_order": "none"}, "notes_on_the_results": {"notes": ["As cut, the slab has an electric field inside, from a polar cut or from charge that passes between its sides, and it wasn't relaxed. Another termination of this face needn't have one. Such a field tilts a slab's levels, and makes its energy depend on its thickness. So its figures are unreliable, and none is given as a value."], "on_the_method": {"known_error": "None applies, since it gives no value."}}, "run_times": {"this_property": ["The learned potential PET-OMat, first guess at the structure, which DFT may not use (2 atoms): 9 s on 4 vCPUs (Intel Xeon).", "The learned potential PET-OMat, screening and relaxations of candidate slabs, 4 runs (at most 128 atoms): from 25 s (1 face) to 69 s (7 faces) on 16 vCPUs, summing to 3.1 min.", "r²SCAN relaxation in a fixed cell, 2 runs (cell with vacuum): 16 s (16 atoms, 15 k-points, 3 steps) and 31 s (24 atoms, 9 k-points, 4 steps) on 4 vCPUs (AMD EPYC).", "r²SCAN relaxation in a fixed cell, 2 runs (cell with vacuum): 15 s (32 atoms, 9 k-points, 2 steps) and 23 s (22 atoms, 15 k-points, 4 steps) on 16 vCPUs (Intel Xeon).", "r²SCAN single point, 11 runs: from 2 s (2 atoms, 312 k-points) to 52 s (32 atoms, 16 k-points, cell with vacuum) on 4 vCPUs, summing to 3.2 min.", "r²SCAN single point, 9 runs: from 8 s (2 atoms, 5,096 k-points) to 5.1 min (64 atoms, 49 k-points, cell with vacuum) on 16 vCPUs, summing to 14 min.", "r²SCAN single point with band energies, 2 runs (cell with vacuum): 30 s (22 atoms, 24 k-points, bands at 33 k-points) and 38 s (32 atoms, 16 k-points, bands at 17 k-points) on 16 vCPUs (AMD EPYC).", "r²SCAN single point with band energies (2 atoms, 6×6×6 k-mesh, bands at 1 k-point): 1 s on 4 vCPUs (AMD EPYC).", "HSE06 single point with band energies (2 atoms, 6×6×6 k-mesh, bands at 2 k-points): 7 s on 16 vCPUs (AMD EPYC).", "HSE06 single point, 2 runs (cell with vacuum): 50 s (16 atoms, 12 k-points) and 93 s (24 atoms, 9 k-points) on 16 vCPUs.", "Together these used 6.0 vCPU-hours.", "These runs were for 5 cuts of its faces together."]}}